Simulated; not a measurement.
{"formula": "Sc3NiC4", "space_group": "Immm", "property": "surface energy and work function", "of": {"face": "(1 1 2)", "termination": "C, with Sc at 0.72 Å beneath it as cut"}, "method": {"name": "r²SCAN on a slab", "program": "dft", "known_error": "In our r²SCAN tests, work functions were 0.2 eV too low on average and up to 0.7 (37 faces of 16 crystals), and five elements' mean surface energies within 21% of measurement; compounds' are untested."}, "notes": ["The slab has no spin, so any moment that Ni would take up at the face is left out.", "The surface stress is rough: in our test on one face of a metal, it went from 0.8 to 1.9 N/m with the mesh and the thickness.", "The cut breaks 22.1 Sc–C (2.37 to 2.38 Å), 19.4 Sc–Sc (3.11 to 3.45 Å), 11.1 Sc–Ni (2.78 to 2.81 Å) and 5.5 Ni–C (2.06 Å) bonds per nm², for the two new faces together.", "The slab is bare and stoichiometric. A learned potential (PET-OMat) chose its cut and starting positions, from which r²SCAN relaxed it. A reconstruction may have been missed, and no other thickness was tried."], "caution": "Some of these results are doubtful; see the notes after them.", "structure": {"cell": {"a": 3.446, "b": 4.353, "c": 11.843}, "sites": [["Sc", "2a", 0, 0, 0], ["Sc", "4j", 0.5, 0, 0.3126], ["Ni", "2c", 0.5, 0.5, 0], ["C", "8l", 0, 0.3329, 0.3759]], "relaxed_in": "r²SCAN", "starting_structure": "a calculated one from the Materials Project", "slab": {"atoms": 40, "thickness_A": 12.3, "surface_cell": {"a": 5.55, "b": 6.54, "gamma": 95.6}}}, "values": {"surface_energy_J_per_m2": 1.57, "work_function_eV": 3.38, "tensile_surface_stress_averaged_over_directions_N_per_m": 0.8, "outer_atoms_move_out_from_slab_middle_A": {"C": -0.36}}, "ground_state": {"method": "r²SCAN", "program": "dft", "energy_above_hull_meV_per_atom": 0, "magnetic_order": "none"}, "notes_on_the_results": {"notes": ["Those differ slightly, which adds to the error of any difference between the runs, and can by itself fail a check."]}, "run_times": {"this_property": ["The learned potential PET-OMat, first guess at the structure, which DFT may not use (8 atoms): 16 s on 4 vCPUs (Intel Xeon).", "The learned potential PET-OMat, screening and relaxations of candidate slabs, 3 runs (at most 112 atoms): from 39 s (1 face) to 3.8 min (14 faces) on 16 vCPUs, summing to 5.3 min.", "r²SCAN relaxation in a fixed cell, 3 runs (cell with vacuum): from 23 s (24 atoms, 99 k-points, 4 steps) to 34 s (40 atoms, 42 k-points, 6 steps) on 16 vCPUs, summing to 82 s.", "r²SCAN single point (40 atoms, 90 k-points, cell with vacuum): 5 s on one H100 GPU.", "r²SCAN single point, 2 runs (8 atoms): 74 s (2,430 k-points) and 90 s (2,288 k-points) on 4 vCPUs (Intel Xeon 6975P-C).", "r²SCAN single point, 2 runs: 22 s (48 atoms, 65 k-points, cell with vacuum) and 23 s (8 atoms, 2,470 k-points) on 16 vCPUs (AMD EPYC).", "r²SCAN single point (24 atoms, 208 k-points, cell with vacuum): 20 s on 16 vCPUs (AMD EPYC).", "Together these used 2.3 vCPU-hours and 5 s of an H100.", "These runs were for 3 cuts of its faces together."]}}